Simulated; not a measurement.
{"formula": "SrAsO3", "space_group": "Cm", "property": "relaxed structure and formation energy", "method": {"name": "r²SCAN", "program": "dft", "known_error": "On oxides and halides in our tests, it missed measured formation enthalpies by 0.07 eV per atom and volumes by 1% on average. Its competing phases and elements may have used any of our builds. Put on one zero, their energies agreed within 0.13 meV per atom in nine of ten, but about one magnetic run in fifty ended in another state."}, "notes": ["A learned potential took the relaxation's first steps, and DFT finished it. No distortion of lower symmetry was looked for, except any that an order of spins or orbitals brings, so the crystal may be unstable against one.", "The hull is built from a list of measured and predicted phases of these elements, in the same method. Most of those were relaxed by a learned potential and then loosely by DFT, which in a few left the potential's cell as it was.", "A label such as As1 counts that element's sites, in the structure's order.", "The formation energy is relative to fcc Sr (ferromagnetic in r²SCAN, unlike the real metal; the moments lower that metal by about 8 meV per Sr atom), black As (not its usual form) and O₂ molecules.", "The gap in r²SCAN is typically 20 to 30% too narrow, by our tests."], "structure": {"cell": {"a": 8.341, "b": 10.577, "c": 4.368, "beta": 121.7}, "sites": [["Sr", "4b", 0, 0.2081, 0], ["As", "2a", 0.2561, 0, 0.6725], ["As", "2a", 0.6808, 0, 0.3189], ["O", "2a", 0.1246, 0, 0.2238], ["O", "2a", 0.494, 0, 0.8123], ["O", "4b", 0.2254, 0.1431, 0.8041], ["O", "4b", 0.2964, 0.3645, 0.3097]], "relaxed_in": "r²SCAN", "before_relaxation": {"source": "a calculated one from the Alexandria database", "space_group": "Cm", "cell": {"a": 8.437, "b": 10.712, "c": 4.496, "beta": 121.78}, "sites": [["Sr", "4b", 0, 0.2068, 0], ["As", "2a", 0.2565, 0, 0.683], ["As", "2a", 0.6697, 0, 0.3222], ["O", "2a", 0.1173, 0, 0.2387], ["O", "2a", 0.4948, 0, 0.8109], ["O", "4b", 0.2292, 0.143, 0.8234], ["O", "4b", 0.291, 0.3632, 0.3324]]}}, "values": {"formation_energy_eV_per_atom": -2.203, "energy_above_hull_meV_per_atom": 123, "cohesive_energy_eV_per_atom": 4.84, "band_gap_eV": 3.58, "gap_is_direct": false, "least_direct_gap_eV": 4.06, "density_g_per_cm3": 4.27, "volume_Å3_per_atom": 16.39, "magnetic_order": "none", "dimensions_of_bonding": 3, "is_polar": true, "nearest_neighbours_Å": {"As–O": 1.67, "Sr–O": 2.41}, "neighbours": {"Sr": "8 O at 2.41 to 3.19 Å", "As1": "4 O (1 at 1.67, 2 at 1.69 and 1 at 1.74 Å) [AsO₄ tetrahedron, angles 103 to 128°]", "As2": "3 O (2 at 1.74 and 1 at 1.92 Å)", "O1": "1 As at 1.67 Å and 2 Sr at 2.41 Å", "O2": "2 As at 1.74 and 1.92 Å (119° apart) and 2 Sr at 3.19 Å", "O3": "1 As at 1.69 Å and 3 Sr (1 at 2.53, 1 at 2.54 and 1 at 3.07 Å)", "O4": "1 As at 1.74 Å and 3 Sr (2 at 2.68 and 1 at 2.78 Å)"}, "shortest_distances_of_other_pairs_Å": {"Sr–As": 3.38}, "lowest_mixture_of_other_formulas": [{"formula": "Sr3(AsO4)2", "space_group": "R-3m", "share_of_atoms": 0.65, "formation_energy_eV_per_atom": -2.519, "structure_is_from": "the Materials Project"}, {"formula": "SrAs2O4", "space_group": "C2", "share_of_atoms": 0.35, "formation_energy_eV_per_atom": -1.966, "structure_is_by_analogy": true}], "energy_above_that_mixture_meV_per_atom": 123}, "notes_on_the_results": {"notes": ["Through its 8 O, Sr shares edges with 6 Sr and 3 As, and corners with 2 Sr and 3 As. Through its 4 O, As1 shares edges with 4 Sr, and corners with 2 Sr and 1 As (As–O–As 119°). Through its 3 O, As2 shares edges with 2 Sr, and corners with 4 Sr and 1 As (As–O–As 119°).", "Another structure of this formula, one from the Materials Project in space group Pm-3m, lies 204 meV per atom above the crystal.", "No moments survive from a start with parallel spins.", "The band gap is indirect, from the zone-boundary point k = (1, 0, −0.5) to a point near k = (0.38, 0, 0). The least direct gap lies at the zone-boundary point k = (0.5, 0.5, −0.5). Here k is in the reciprocal axes of the conventional cell."]}, "run_times": {"relaxation_and_ground_state": ["The learned potential PET-MAD, first guess at the structure, which DFT may not use (10 atoms): 13 s on 4 vCPUs (AMD EPYC).", "r²SCAN single point, 2 runs (10 atoms): 16 s (288 k-points) and 24 s (60 k-points, spin-polarised) on 4 vCPUs.", "r²SCAN relaxation (10 atoms, 60 k-points, 8 steps): 37 s on 4 vCPUs (Intel Xeon).", "r²SCAN single point with band energies, 2 runs (10 atoms, 60 k-points): 19 s (bands at 26 k-points) and 49 s (bands at 112 k-points) on 4 vCPUs (Intel Xeon).", "Together these used 11 vCPU-minutes."]}}